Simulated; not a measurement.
{"formula": "V3O5", "space_group": "P2/c", "property": "orbital make-up of the electronic states", "method": {"name": "r²SCAN+U (U = 1 eV on V), with Löwdin's projections of the states", "program": "our DFT code", "known_error": "In our tests on eleven compounds of Cr to Ni, VASP's U, which acts on other orbitals than our DFT code's, gave the d states 1 to 9 points more of the valence edge, in one made the lowest empty state another band's, and moved the d states' centre up by up to 0.4 eV and the anion's p down by up to 0.6 in the five where those were compared, while another choice of orbitals often changes a share by 10 to 60% of itself."}, "notes": ["Our DFT code projects the states on free atoms' orbitals, made orthogonal by Löwdin's method, and our own script averages over energy, so counts and shares are approximate.", "A shell's centre is the mean energy of the middle 80% of its filled states, over all its element's atoms, and its marks are the means around their 10% and 90% points. Its count includes its share of the bonds, so a formally empty shell has one too.", "What a shell has below the lowest energy that is counted, as in the 2s bands of N, O and F, is left out, so its count can be short.", "Energies are from the valence-band top, and states are counted down to −12 eV. A shell may have gaps between its marks, so its centre is a mean and needn't be a level. Weight in a distant band can pull a mark far out, and the centre too.", "The U lowers the filled states of the shell that it acts on and raises the empty ones, so these figures depend on its size.", "The shares of the highest filled and the lowest empty state are means over any states that are degenerate with them. Those within 0.3 eV can differ, since a flatter band nearby can outweigh that state.", "The rest of the states lies in shells that aren't named, such as most elements' outer s, or in no orbital, as between the atoms. Most metals' empty p shells aren't projected on, so their neighbours' counts and shares take in part of that weight.", "The remaining notes are on the crystal's structure and ground state.", "In our tests on oxides, the gap in r²SCAN with a U missed measured ones by 0.5 eV on average, and was about as often too wide as too narrow.", "r²SCAN+U can choose the wrong magnetic order, or give one to a crystal that really has none."], "caution": "The crystal's structure or ground state is in some doubt; see the notes after the results.", "values": {"filled_shells": {"V 3d": {"electrons_per_atom": 3.1, "centre_eV": -3.13, "lower_mark_eV": -6.5, "upper_mark_eV": -0.4}, "O 2p": {"electrons_per_atom": 5.0, "centre_eV": -4.77, "lower_mark_eV": -6.7, "upper_mark_eV": -2.9}}, "shares_within_0.3_eV_of_the_valence_band_top_percent": {"V 3d": 78, "O 2p": 20, "the rest": 2}, "shares_within_0.3_eV_of_the_conduction_band_bottom_percent": {"V 3d": 84, "O 2p": 14, "the rest": 3}, "shares_of_the_highest_filled_state_percent": {"V 3d": 71, "O 2p": 27, "the rest": 2}, "shares_of_the_lowest_empty_state_percent": {"V 3d": 86, "O 2p": 12, "the rest": 2}, "other_spins_edge_below_the_valence_band_top_eV": 2.46, "other_spins_edge_above_the_conduction_band_bottom_eV": 0.82, "top_and_bottom_have_opposite_spins": false}, "structure": {"cell": {"a": 9.862, "b": 5.083, "c": 6.96, "beta": 109.14}, "sites": [["V", "2a", 0, 0, 0], ["V", "2b", 0.5, 0.5, 0], ["V", "4g", 0.1301, 0.495, 0.4082], ["V", "4g", 0.3662, 0.0032, 0.0916], ["O", "2e", 0, 0.1853, 0.25], ["O", "2f", 0.5, 0.2951, 0.25], ["O", "4g", 0.0781, 0.3413, 0.6357], ["O", "4g", 0.1992, 0.15, 0.0345], ["O", "4g", 0.3142, 0.3404, 0.4777], ["O", "4g", 0.4181, 0.1509, 0.863]], "relaxed_in": "r²SCAN+U (U = 1 eV on V)", "starting_structure": "a measured one from the Crystallography Open Database"}, "ground_state": {"method": "r²SCAN+U", "program": "our DFT code", "energy_above_hull_meV_per_atom": 0, "magnetic_order": "ferromagnetic"}, "notes_on_the_results": {"notes": ["The remaining notes are on the crystal's structure and ground state.", "The electrons with a U may settle in several states, and this is the lowest that a search found in this cell."]}, "run_times": {"this_property": ["Our DFT code, r²SCAN+U single point with density of states (32 atoms, 120 k-points, 594-point k-mesh for the density of states, spin-polarised): 3.1 min on 16 vCPUs (AMD EPYC)."]}}